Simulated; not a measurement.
{"material": "amorphous SiO₂/largely crystalline HfO₂ with an oxide layer of 50% Pr and 50% Zr", "family": "dipole layers between amorphous silica and largely crystalline hafnia", "design": {"dopant": "Zr", "codopant": "Pr", "share": 50}, "added_cations_1e14_per_cm2": {"Pr": 3.63, "Zr": 3.63}, "method": "Learned potentials made this structure. NEP89 quenched the two films, and PET-MAD relaxed them, and then, with every mass set to 25 u, melted the middle of the stack at 5000 K, held it at 3200 K for 4.5 ps, cooled it to 1400 K in 9 ps and then to 100 K, and relaxed it. r²SCAN in our DFT code at 500 eV (PAW, Γ point, dipole correction) then relaxed it for up to 12 steps, towards 0.12 eV/Å. Atoms tagged 0 stayed where the potentials put them, and those tagged 2 moved as one body. The undoped stacks' and crystalline oxides' values were calculated beforehand in our DFT code, with the same PAW files. A threshold shift is the vacuum step of a blank, which is the same stack with a layer of HfO₂, less this stack's. The learned potential is poor for open 4f shells, so it melted La in place of Pr, and only the DFT relaxation tells the two apart. There Pr is trivalent, with its 4f electrons held in the core, so their levels are left out of the gap.", "check_against_measurements": "This method missed its check: for six elements, differences between mean shifts were 0.32 V off, where 0.25 was allowed and predicting no change gives 0.44. That supports a large change's direction, and not its size. The other quantities are unchecked. No measured shift was compared for Pr. No measured shift was compared for Zr.", "limits": "There is no silicon channel, gate metal or fixed charge, and the layer was put at the interface by hand. The potentials have no explicit long-range electrostatics. PET-MAD's energies favour large dipoles more than r²SCAN's do, so it probably exaggerates differences between layers. The slab's free faces can set its gap. The melt's height is fixed by an assumed volume for each oxide, which the added thickness mostly repeats.", "note": "This is one small glass. Its step scatters from glass to glass by 0.6 to 1.2 V, depending on the layer, so only the mean of many is a prediction. A state's shares are as our DFT code divides it among the atoms, and another division would give other shares.", "caution": "Some of these results are doubtful; see the notes after them.", "zero_of_the_shifts": "The blank only adds HfO₂ to HfO₂, which should shift nothing, yet its vacuum step lies 0.26 ± 0.05 V from that of the stack with no layer, for an unknown cause. So the zero of these shifts is unsure by about that much, and those from the blank were mostly more negative than the measured ones.", "threshold_shift_of_all_cells_V": {"mean": -0.477, "standard_error": 0.066, "cells": 127, "mean_from_the_stack_with_no_layer": -0.214}, "r2SCAN": {"vacuum_step_hafnia_less_silica_eV": -1.278, "slab_gap_eV": 4.425, "highest_filled_state_shares": {"Si": 0.01, "O": 0.95, "Hf": 0.04, "Zr": 0.01, "Pr": 0.0}, "lowest_empty_state_shares": {"Si": 0.0, "O": 0.4, "Hf": 0.54, "Zr": 0.05, "Pr": 0.01}, "threshold_shift_V": -0.744, "largest_force_left_eV_per_angstrom": 0.079, "dopants": {"Pr": {"effective_coordination_number": 5.33, "oxygen_bond_angstrom": 2.419, "share_of_its_oxygens_on_Si": 0.33, "share_of_its_oxygens_on_Hf": 0.56}, "Zr": {"effective_coordination_number": 4.93, "oxygen_bond_angstrom": 2.054, "share_of_its_oxygens_on_Si": 0.3, "share_of_its_oxygens_on_Hf": 0.6}}, "Si_O_Si_bridges": 44, "oxygens_on_one_Si": 9, "O_O_bonds": 0}, "structure_from_the_learned_potentials": {"cell_angstrom": [10.5, 10.5, 29.0], "elements": "Si O Si O Si O Si Si O O O Si O Si O O O Si O O O O Si O Si O O O O Si O O O O O O Si Si Si Si Si O O O O O Si O O O O O O O O O Si O O O Si Si O O O Si O Si O O Si Si O O Hf Hf O O Hf O Hf O O O O Hf Hf O Hf O Hf O O Hf O O O O O Hf O Hf O O O O Hf O O O O Hf O O Hf O O Hf Hf O O Hf O Hf Hf O Hf O O O Hf O O O Hf O O O O O O Hf Hf O O O O O Zr O O Pr Pr O O O O Zr Zr O Pr Zr O O Pr O", "tags": "0101000011111101111111011001100100101110100001111000001000010100110100101212211221211221122211122111212111112212111122111222121212212212221212221111111111111111111111", "positions_angstrom": [[3.743, 9.258, 7.146], [5.704, 6.884, 12.687], [0.996, 9.025, 6.304], [3.636, 4.584, 9.776], [5.669, 6.847, 7.312], [3.729, 0.395, 7.359], [1.188, 6.043, 5.985], [9.689, 3.949, 5.754], [4.808, 1.024, 14.009], [2.911, 9.787, 14.752], [9.904, 3.511, 12.305], [8.696, 1.096, 9.199], [1.158, 8.008, 10.399], [2.123, 4.032, 10.114], [6.398, 7.084, 8.737], [0.948, 4.696, 13.997], [6.22, 0.748, 11.91], [0.532, 4.665, 12.471], [0.654, 4.565, 9.597], [8.323, 10.364, 10.229], [9.077, 3.52, 15.33], [5.275, 2.828, 10.932], [3.985, 4.706, 6.106], [0.782, 1.357, 11.786], [4.966, 1.817, 12.257], [5.349, 4.508, 5.18], [6.988, 3.467, 7.014], [9.204, 2.258, 10.212], [2.149, 2.445, 9.839], [10.188, 5.199, 8.419], [9.614, 4.097, 7.381], [1.966, 10.389, 9.977], [8.946, 6.193, 8.704], [3.477, 3.138, 6.345], [3.015, 6.718, 15.249], [4.702, 2.614, 8.426], [7.648, 0.003, 11.749], [7.227, 7.311, 12.372], [5.07, 3.687, 9.61], [4.295, 1.884, 7.042], [9.787, 2.009, 11.709], [2.595, 9.152, 5.997], [4.532, 5.652, 7.357], [8.241, 4.316, 5.048], [0.747, 9.041, 7.915], [6.44, 4.662, 9.489], [0.931, 7.497, 11.938], [7.679, 6.584, 10.974], [7.557, 8.956, 12.302], [8.18, 1.117, 6.01], [0.695, 7.567, 5.638], [9.844, 1.242, 8.019], [0.072, 10.287, 5.816], [0.232, 5.026, 5.167], [3.47, 1.209, 11.808], [2.716, 5.594, 5.581], [6.854, 4.629, 5.863], [5.634, 1.477, 6.23], [7.288, 1.22, 8.421], [8.755, 1.012, 12.482], [9.772, 1.103, 6.368], [4.335, 10.454, 15.173], [5.046, 8.304, 6.809], [3.22, 8.6, 8.539], [8.164, 6.812, 13.616], [7.396, 6.047, 9.485], [6.85, 6.189, 6.372], [1.757, 8.983, 9.22], [0.929, 5.877, 7.596], [10.278, 2.436, 5.57], [2.145, 1.201, 10.887], [7.044, 1.832, 6.925], [8.469, 10.155, 14.92], [3.204, 3.038, 21.939], [3.051, 5.346, 16.622], [1.955, 6.53, 23.526], [6.058, 4.784, 23.949], [0.252, 1.543, 16.454], [3.058, 9.917, 19.789], [0.809, 4.781, 23.952], [1.956, 3.032, 23.525], [4.377, 1.34, 20.15], [8.453, 3.032, 21.94], [9.402, 1.295, 20.107], [1.862, 6.594, 18.088], [9.867, 8.28, 22.421], [7.205, 3.032, 23.526], [1.791, 8.229, 19.969], [2.894, 2.982, 19.844], [0.811, 8.281, 23.946], [4.618, 8.284, 22.421], [5.732, 10.034, 22.136], [4.378, 4.805, 20.35], [5.682, 4.576, 18.847], [7.017, 5.825, 17.958], [0.81, 1.283, 23.948], [8.452, 6.535, 21.939], [1.846, 1.174, 20.054], [0.33, 8.217, 15.958], [4.669, 2.81, 15.266], [3.252, 4.786, 23.898], [8.244, 6.518, 19.746], [0.481, 6.529, 22.136], [5.013, 4.909, 15.547], [7.179, 8.218, 19.535], [9.648, 4.811, 20.32], [8.329, 9.892, 19.72], [6.612, 2.72, 19.052], [0.483, 3.033, 22.135], [3.202, 10.032, 21.938], [4.328, 6.112, 18.103], [9.868, 4.78, 22.422], [1.889, 4.843, 20.031], [7.127, 4.868, 20.264], [0.52, 1.121, 18.461], [0.088, 6.107, 11.872], [8.502, 1.286, 23.897], [1.954, 10.031, 23.523], [0.471, 8.24, 18.401], [7.053, 0.2, 18.286], [9.387, 3.366, 18.187], [9.868, 1.283, 22.422], [6.06, 1.282, 23.951], [7.204, 6.533, 23.524], [8.358, 3.176, 19.863], [3.252, 8.282, 23.896], [3.093, 6.589, 19.814], [3.252, 1.284, 23.891], [2.801, 3.549, 15.589], [8.499, 4.784, 23.894], [4.618, 4.784, 22.422], [9.717, 6.534, 18.344], [8.503, 8.283, 23.898], [8.452, 10.034, 21.94], [0.407, 4.822, 18.639], [5.732, 3.033, 22.137], [3.203, 6.533, 21.939], [6.061, 8.285, 23.948], [4.098, 1.104, 16.36], [0.479, 10.032, 22.136], [1.436, 2.984, 18.402], [4.62, 1.282, 22.42], [7.206, 10.033, 23.527], [5.731, 6.535, 22.134], [4.435, 9.948, 18.35], [9.646, 8.306, 20.212], [4.312, 8.195, 20.299], [7.87, 7.54, 16.149], [1.823, 8.206, 14.603], [9.634, 9.95, 18.189], [1.988, 4.326, 11.727], [8.344, 1.339, 16.297], [5.891, 8.204, 17.522], [5.404, 9.384, 15.65], [0.234, 8.407, 13.144], [4.157, 3.249, 18.201], [1.668, 9.976, 18.168], [5.281, 1.291, 18.174], [0.562, 3.382, 15.561], [4.91, 3.221, 13.263], [7.544, 5.277, 15.672], [9.036, 8.367, 14.796], [6.309, 2.549, 16.404], [0.923, 4.94, 16.652], [4.018, 5.549, 13.184], [2.366, 7.276, 12.694]]}, "structure_after_r2SCAN": {"cell_angstrom": [10.5, 10.5, 29.0], "elements": "Si O Si O Si O Si Si O O O Si O Si O O O Si O O O O Si O Si O O O O Si O O O O O O Si Si Si Si Si O O O O O Si O O O O O O O O O Si O O O Si Si O O O Si O Si O O Si Si O O Hf Hf O O Hf O Hf O O O O Hf Hf O Hf O Hf O O Hf O O O O O Hf O Hf O O O O Hf O O O O Hf O O Hf O O Hf Hf O O Hf O Hf Hf O Hf O O O Hf O O O Hf O O O O O O Hf Hf O O O O O Zr O O Pr Pr O O O O Zr Zr O Pr Zr O O Pr O", "tags": "0101000011111101111111011001100100101110100001111000001000010100110100101212211221211221122211122111212111112212111122111222121212212212221212221111111111111111111111", "positions_angstrom": [[3.743, 9.258, 7.146], [5.801, 6.853, 12.724], [0.996, 9.025, 6.304], [3.668, 4.586, 9.765], [5.669, 6.847, 7.312], [3.729, 0.395, 7.359], [1.188, 6.043, 5.985], [9.689, 3.949, 5.754], [4.889, 1.053, 13.899], [3.008, 9.843, 14.651], [9.942, 3.532, 12.279], [8.7, 1.103, 9.194], [1.165, 7.995, 10.339], [2.151, 4.024, 10.074], [6.398, 7.084, 8.737], [1.019, 4.804, 13.924], [6.248, 0.71, 11.826], [0.575, 4.685, 12.414], [0.674, 4.555, 9.575], [8.382, 10.353, 10.208], [9.254, 3.626, 15.304], [5.331, 2.796, 10.879], [3.985, 4.706, 6.106], [0.797, 1.382, 11.732], [5.013, 1.798, 12.208], [5.349, 4.508, 5.18], [6.988, 3.467, 7.014], [9.189, 2.287, 10.191], [2.174, 2.444, 9.777], [10.188, 5.199, 8.419], [9.614, 4.097, 7.381], [1.98, 10.391, 9.962], [8.946, 6.193, 8.704], [3.477, 3.138, 6.345], [3.212, 6.755, 15.096], [4.702, 2.614, 8.426], [7.69, -0.001, 11.72], [7.297, 7.312, 12.362], [5.099, 3.687, 9.595], [4.295, 1.884, 7.042], [9.802, 2.031, 11.677], [2.595, 9.152, 5.997], [4.532, 5.652, 7.357], [8.241, 4.316, 5.048], [0.747, 9.041, 7.915], [6.46, 4.666, 9.472], [0.983, 7.479, 11.868], [7.711, 6.595, 10.953], [7.622, 8.957, 12.294], [8.18, 1.117, 6.01], [0.695, 7.567, 5.638], [9.844, 1.242, 8.019], [0.072, 10.287, 5.816], [0.232, 5.026, 5.167], [3.49, 1.231, 11.764], [2.716, 5.594, 5.581], [6.854, 4.629, 5.863], [5.634, 1.477, 6.23], [7.288, 1.22, 8.421], [8.769, 1.039, 12.448], [9.772, 1.103, 6.368], [4.446, 10.477, 15.076], [5.046, 8.304, 6.809], [3.22, 8.6, 8.539], [8.305, 6.82, 13.553], [7.406, 6.051, 9.477], [6.85, 6.189, 6.372], [1.765, 8.993, 9.204], [0.929, 5.877, 7.596], [10.278, 2.436, 5.57], [2.166, 1.218, 10.846], [7.044, 1.832, 6.925], [8.676, 10.23, 14.838], [3.505, 3.128, 21.765], [3.298, 5.43, 16.512], [2.256, 6.62, 23.352], [6.36, 4.874, 23.776], [0.519, 1.62, 16.297], [3.334, 10.02, 19.621], [1.11, 4.871, 23.778], [2.257, 3.122, 23.352], [4.695, 1.464, 19.974], [8.754, 3.122, 21.766], [9.7, 1.373, 19.975], [2.182, 6.725, 17.926], [10.168, 8.37, 22.248], [7.506, 3.122, 23.352], [2.088, 8.329, 19.813], [3.223, 3.088, 19.661], [1.112, 8.371, 23.772], [4.919, 8.374, 22.247], [6.034, 10.124, 21.962], [4.679, 4.876, 20.171], [5.996, 4.659, 18.677], [7.329, 5.887, 17.788], [1.112, 1.373, 23.775], [8.754, 6.625, 21.765], [2.153, 1.295, 19.883], [0.517, 8.271, 15.849], [4.829, 2.838, 15.162], [3.553, 4.876, 23.724], [8.538, 6.605, 19.572], [0.782, 6.619, 21.962], [5.24, 4.939, 15.422], [7.484, 8.301, 19.359], [9.929, 4.887, 20.151], [8.626, 9.98, 19.552], [6.939, 2.813, 18.835], [0.784, 3.123, 21.961], [3.503, 10.122, 21.764], [4.643, 6.226, 17.943], [10.169, 4.87, 22.249], [2.196, 4.946, 19.865], [7.42, 4.948, 20.103], [0.812, 1.248, 18.306], [0.118, 6.106, 11.786], [8.804, 1.376, 23.723], [2.255, 10.121, 23.349], [0.76, 8.348, 18.237], [7.339, 0.286, 18.128], [9.777, 3.333, 18.084], [10.169, 1.373, 22.248], [6.361, 1.372, 23.777], [7.505, 6.623, 23.351], [8.652, 3.249, 19.713], [3.554, 8.372, 23.722], [3.398, 6.702, 19.651], [3.553, 1.374, 23.717], [2.99, 3.681, 15.394], [8.8, 4.874, 23.72], [4.919, 4.874, 22.248], [10.036, 6.619, 18.214], [8.804, 8.373, 23.724], [8.753, 10.124, 21.766], [0.706, 4.9, 18.512], [6.033, 3.123, 21.963], [3.504, 6.623, 21.765], [6.362, 8.375, 23.774], [4.248, 1.149, 16.25], [0.78, 10.122, 21.962], [1.8, 3.094, 18.194], [4.921, 1.372, 22.246], [7.507, 10.123, 23.353], [6.033, 6.625, 21.96], [4.725, 10.04, 18.214], [9.943, 8.409, 20.041], [4.619, 8.281, 20.122], [8.005, 7.647, 16.03], [1.98, 8.228, 14.474], [9.919, 10.072, 18.025], [2.027, 4.301, 11.689], [8.608, 1.435, 16.233], [6.126, 8.257, 17.415], [5.507, 9.39, 15.51], [0.336, 8.422, 13.061], [4.466, 3.352, 17.993], [1.95, 10.08, 18.015], [5.573, 1.372, 17.992], [0.752, 3.49, 15.499], [4.999, 3.248, 13.172], [7.652, 5.366, 15.446], [9.198, 8.445, 14.71], [6.511, 2.514, 16.225], [1.178, 5.073, 16.54], [4.06, 5.512, 13.134], [2.437, 7.239, 12.575]]}, "notes_on_the_results": {"known_limit": "Where our DFT code holds a lanthanide's 4f shell in the core, it uses pslibrary's PAW files with an added f projector. That projector was set by agreement with VASP, so a repeat in VASP isn't wholly independent. "}, "run_times": ["melt and quench of 2 cells with the learned potential PET-MAD, 64 runs (166 atoms): 2,256 to 5,454 s each on 4 vCPUs (AMD EPYC, Intel Xeon).", "r²SCAN relaxation in our DFT code, 128 runs (166 atoms): 138 to 1,035 s each on 16 vCPUs (AMD EPYC, Intel Xeon).", "HSE06 single point in our DFT code, 4 runs (166 atoms): 427 to 1,024 s each on 16 vCPUs (AMD EPYC, Intel Xeon)."]}